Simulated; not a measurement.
{"formula": "Li(H2SeO3)(HSeO3)", "space_group": "Pc", "property": "the gap in a hybrid whose exact exchange follows the crystal's screening at every distance", "method": {"name": "a range-separated dielectric-dependent hybrid, starting from the crystal as relaxed in r²SCAN", "program": "dft", "run_in": "DD-RSH-CAM with spin–orbit coupling", "in_general": "DD-RSH-CAM (Chen et al., 2018, Phys. Rev. Materials 2, 073803) has full exact exchange at short range, and at long range a share 1/ε∞, by r²SCAN. Elements beyond Ni bring spin–orbit coupling, except beside some lanthanides. Zero-point motion is omitted. On 37 semiconductors without O or Cu, at measured cells, its mean error was 0.16 eV, and plain HSE06's 0.22. Many oxides' gaps are 0.5 to 1 eV too wide. The DFT code gives the permittivity, the screening and the levels. Our own scripts fit the range, and find the band edges, taking levels between the k-mesh's points from a like hybrid of shorter range."}, "notes": ["The DFT code calculated the crystal as relaxed in r²SCAN, with no atom moved, and made its orbitals self-consistent in the dielectric-dependent hybrid DD-RSH-CAM. Here its share of exact exchange falls from 100% at short range to 33.6% at long range, and the rest is PBE's. The share is half way down when two electrons are 0.35 Å apart."], "structure": {"cell": {"a": 5.46, "b": 7.935, "c": 7.137, "beta": 122.91}, "sites": [["Li", "2a", 0, 0.2395, 0], ["H", "2a", 0.0072, 0.392, 0.6063], ["H", "2a", 0.4996, 0.2269, 0.5605], ["H", "2a", 0.9039, 0.1485, 0.3317], ["Se", "2a", 0.33, 0.1008, 0.7752], ["Se", "2a", 0.6149, 0.3935, 0.2282], ["O", "2a", 0.0764, 0.0247, 0.5226], ["O", "2a", 0.171, 0.2724, 0.8038], ["O", "2a", 0.4164, 0.2904, 0.3009], ["O", "2a", 0.5792, 0.2045, 0.7204], ["O", "2a", 0.8094, 0.2291, 0.1973], ["O", "2a", 0.9015, 0.4801, 0.4811]], "relaxed_in": "r²SCAN", "starting_structure": "a measured one, of the deuterated compound, from the Crystallography Open Database"}, "values": {"band_gap_by_DD-RSH-CAM_in_eV": 7.87, "excess_of_the_least_direct_gap_over_the_band_gap_by_DD-RSH-CAM_in_eV": 0.1, "electronic_permittivity_by_r²SCAN": 2.97, "inverse_range_of_the_screening_in_Å⁻¹": 1.35}, "notes_on_the_results": {"notes": ["The share at long range is the inverse of the electronic permittivity, which by perturbation theory in r²SCAN is 2.97, the mean of the principal values 2.88, 2.97 and 3.07.", "The inverse range, μ = 1.35 Å⁻¹, is fitted to the screening, as calculated at 1078 wavevectors in the random-phase approximation on r²SCAN's bands.", "Band gap in DD-RSH-CAM, with spin–orbit coupling: 7.87 eV, indirect, from the zone-boundary point k = (0.5, 0, 0) to the zone-boundary point k = (0.5, 0.5, 0). The least direct gap is 7.97 eV, at the zone-boundary point k = (0.5, 0, 0). Without the coupling the band gap is 7.88 eV. Here k is in the reciprocal axes of the conventional cell."]}, "run_times": {"this_calculation": ["r²SCAN DFPT permittivity and Born charges with their ground state (24 atoms, 40 k-points, further k-points of its own for the field's response): 16 s on 16 vCPUs (AMD EPYC).", "RPA@r²SCAN dielectric matrix at one q-point with its ground state (24 atoms, 3 k-points, 1,083 empty bands, 150 eV screening cutoff): 40 s on 16 vCPUs (AMD EPYC).", "DD-RSH-CAM single point (24 atoms, 24 k-points): 61 s on 16 vCPUs (AMD EPYC).", "DD-RSH-CAM's screened stand-in single point with band energies (24 atoms, 24 k-points, bands at 5 k-points): 2.4 min on 16 vCPUs (Intel Xeon).", "r²SCAN+SOC single point with band energies (24 atoms, 24 k-points, with a search for the band edges over many further k-points): 35 s on 16 vCPUs (Intel Xeon).", "DD-RSH-CAM+SOC single point (24 atoms, 24 k-points): 13 min on 16 vCPUs (Intel Xeon).", "DD-RSH-CAM's screened stand-in+SOC single point with band energies (24 atoms, 24 k-points, bands at 3 k-points): 6.2 min on 32 vCPUs (Intel Xeon).", "Together these used 8.0 vCPU-hours."]}}